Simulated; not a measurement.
{"formula": "La3Pt5Zn6", "space_group": "Pmmn", "property": "electric field gradients and quadrupole couplings", "method": {"name": "r²SCAN", "program": "dft", "known_error": "These runs use's own PAW data, which differ from the ground state's."}, "notes": ["The gradients are for atoms at rest. Vzz is the tensor's principal value of largest size. A coupling is the size of eQVzz/h, for the isotope's tabulated quadrupole moment Q (Stone, IAEA, INDC(NDS)-0833, 2021). A site's number counts its element's sites in the structure's order.", "Spin–orbit coupling is left out, which can move the gradients at and beside Pt. In our tests it moved some heavy elements' by next to nothing, and Bi's in Bi₂Se₃ by over half."], "caution": "Some of these results are doubtful; see the notes after them.", "values": {"sites": {"La1": {"Vzz_1e21_V_per_m2": -3.4, "asymmetry": 0.61, "isotope": "139La", "quadrupole_coupling_size_MHz": 16.9, "highest_NQR_line_MHz": 3.49}, "La2": {"Vzz_1e21_V_per_m2": 6.08, "asymmetry": 0.82, "isotope": "139La", "quadrupole_coupling_size_MHz": 30.3, "highest_NQR_line_MHz": 6.02}, "Pt1": {"Vzz_1e21_V_per_m2": -16.2, "asymmetry": 0.31, "Vzz_axis": "along c"}, "Pt2": {"Vzz_1e21_V_per_m2": 27.0, "asymmetry": 0.26, "Vzz_axis": "at 78° to its shortest bond (to Zn)"}, "Pt3": {"Vzz_1e21_V_per_m2": -22.1, "asymmetry": 0.14, "Vzz_axis": "towards a neighbouring Zn"}, "Zn1": {"Vzz_1e21_V_per_m2": 9.89, "asymmetry": 0.17, "isotope": "67Zn", "quadrupole_coupling_size_MHz": 29.2, "highest_NQR_line_MHz": 8.7}, "Zn2": {"Vzz_1e21_V_per_m2": -1.22, "asymmetry": 0.27, "isotope": "67Zn", "quadrupole_coupling_size_MHz": 3.59, "highest_NQR_line_MHz": 1.06}, "Zn3": {"Vzz_1e21_V_per_m2": 3.54, "asymmetry": 0.46, "isotope": "67Zn", "quadrupole_coupling_size_MHz": 10.4, "highest_NQR_line_MHz": 3.02}, "Zn4": {"Vzz_1e21_V_per_m2": -2.29, "asymmetry": 0.04, "isotope": "67Zn", "quadrupole_coupling_size_MHz": 6.77, "highest_NQR_line_MHz": 2.03}}}, "structure": {"origin_choice": 2, "cell": {"a": 4.284, "b": 12.913, "c": 9.652}, "sites": [["La", "2a", 0.25, 0.25, 0.2348], ["La", "4e", 0.25, 0.56, 0.2506], ["Pt", "2a", 0.25, 0.25, 0.6993], ["Pt", "4e", 0.25, 0.1378, 0.9562], ["Pt", "4e", 0.25, 0.5901, 0.638], ["Zn", "2b", 0.25, 0.75, 0.0484], ["Zn", "2b", 0.25, 0.75, 0.4735], ["Zn", "4e", 0.25, 0.1029, 0.5145], ["Zn", "4e", 0.25, 0.5663, 0.9165]], "relaxed_in": "r²SCAN", "starting_structure": "a calculated one from the Alexandria database"}, "ground_state": {"method": "r²SCAN", "program": "dft", "energy_above_hull_meV_per_atom": 21, "magnetic_order": "none"}, "notes_on_the_results": {"notes": ["By Löwdin's projections in the DFT code, Pt1's d orbitals hold 9.24 electrons, and dxy + dx²−y² − (dxz + dyz)/2 − dz² is −0.02, with z along the axis of Vzz; Pt2's d orbitals hold 9.20 electrons, and dxy + dx²−y² − (dxz + dyz)/2 − dz² is +0.03, with z along the axis of Vzz; Pt3's d orbitals hold 9.21 electrons, and dxy + dx²−y² − (dxz + dyz)/2 − dz² is −0.03, with z along the axis of Vzz. These counts move charge from anions to cations, so they compare only between sites with like neighbours, and to about 0.03 electron. A positive imbalance makes Vzz more positive, but uneven p orbitals, which aren't counted, often outweigh it.", "The gradient at Pt1, Pt2 and Pt3 is what is left of large parts that cancel.", "At La1, La2, Zn1, Zn2, Zn3 and Zn4, a coarser mesh of k-points may change the gradient by up to a quarter, or by 0.04 × 10²¹ V/m² where it is small.", "We haven't compared a gradient at Pt1, Pt2 and Pt3 with measurement, so the known error doesn't cover it.", "Where the asymmetry is near 1, Vzz's sign and axis say little."]}, "run_times": {"this_property": ["r²SCAN single point with electric field gradients (28 atoms, 192 k-points): 2.3 min on 4 vCPUs (Intel Xeon).", "r²SCAN single point with electric field gradients on a coarser k-mesh as a check (28 atoms, 120 k-points): 2.2 min on 4 vCPUs (Intel Xeon).", "r²SCAN single point (28 atoms, 162 k-points): 97 s on 16 vCPUs (Intel Xeon).", "Together these used 44 vCPU-minutes."]}}